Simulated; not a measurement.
{"series": "The ions of TiCl₂₋ₙ(NH2)ₙ, in the gas", "what_changes": "the number of Cl ligands that NH2 replaces, n", "about": "These values are gathered from the members' own records, and the series may have further members that aren't given here. A pair of members is compared in the methods that have both. The methods disagree on it if two put it in opposite orders, each by more than any stated margin, and it's otherwise too close to tell if one is within that margin. Signs are counted likewise. A percentage is null where the mean size is within the margin. Agreement between methods doesn't show that they're right.", "quantities": [{"quantity": "the vertical ionisation energy, in eV", "methods_and_checks": ["Single points in PySCF, in a triple-zeta basis with diffuse functions (quadruple zeta for CCSD(T)), on ωB97X-D3(BJ) structures, with a shared spin–orbit shift and, unless the value is vertical, zero-point energy. A member may never have been made. The check that follows covers only the members that are marked as within it. On 24 measured vertical ionisation energies of transition metals' compounds (d⁰ and d¹⁰ halides and oxides, metallocenes and two carbonyls), ωB97M-V is off by a mean of 0.22 eV (2.3%), which passes the limit of 5% that was set beforehand, as do its trends."], "members": [{"member": "TiCl(NH2)", "ωB97M-V": 7.39, "PBE0-D3(BJ)": 7.38, "r²SCAN-D4": 7.33, "B2GP-PLYP-D3(BJ)": 7.36, "CCSD(T)": 7.39}, {"member": "Ti(NH2)2", "ωB97M-V": 6.45, "PBE0-D3(BJ)": 6.48, "r²SCAN-D4": 6.48, "B2GP-PLYP-D3(BJ)": 6.46, "CCSD(T)": 6.5}], "agreement": {"margin": 0.05, "all methods": {"on_each_member's_sign": {"agree": 2, "disagree": 0}, "on_each_pair's_order": {"agree": 1, "disagree": 0}}, "PBE0-D3(BJ) against ωB97M-V": {"on_each_member's_sign": {"agree": 2, "disagree": 0}, "on_each_pair's_order": {"agree": 1, "disagree": 0}, "mean_difference": 0.01, "mean_absolute_difference_as_percent_of_the_mean_size": 0.3, "mean_absolute_difference_in_changes_between_members_as_percent_of_their_mean_size": 4.3}, "r²SCAN-D4 against ωB97M-V": {"on_each_member's_sign": {"agree": 2, "disagree": 0}, "on_each_pair's_order": {"agree": 1, "disagree": 0}, "mean_difference": -0.015, "mean_absolute_difference_as_percent_of_the_mean_size": 0.7, "mean_absolute_difference_in_changes_between_members_as_percent_of_their_mean_size": 9.6}, "B2GP-PLYP-D3(BJ) against ωB97M-V": {"on_each_member's_sign": {"agree": 2, "disagree": 0}, "on_each_pair's_order": {"agree": 1, "disagree": 0}, "mean_difference": -0.01, "mean_absolute_difference_as_percent_of_the_mean_size": 0.3, "mean_absolute_difference_in_changes_between_members_as_percent_of_their_mean_size": 4.3}, "CCSD(T) against ωB97M-V": {"on_each_member's_sign": {"agree": 2, "disagree": 0}, "on_each_pair's_order": {"agree": 1, "disagree": 0}, "mean_difference": 0.025, "mean_absolute_difference_as_percent_of_the_mean_size": 0.4, "mean_absolute_difference_in_changes_between_members_as_percent_of_their_mean_size": 5.3}}}, {"quantity": "the adiabatic ionisation energy, in eV", "methods_and_checks": ["Single points in PySCF, in a triple-zeta basis with diffuse functions (quadruple zeta for CCSD(T)), on ωB97X-D3(BJ) structures, with a shared spin–orbit shift and, unless the value is vertical, zero-point energy. A member may never have been made. Each ion has the lowest form that any start reached. Other isomers weren't searched for, and may lie lower. The check that follows covers only the members that are marked as within it. On 23 measured adiabatic ionisation energies of transition metals' compounds (small oxides, carbonyls, Cp compounds and three monofluorides), ωB97M-V is off by a mean of 0.22 eV (2.9%), which passes the limit of 5% that was set beforehand, as do its trends."], "members": [{"member": "TiCl(NH2)", "ωB97M-V": 7.18, "PBE0-D3(BJ)": 7.15, "r²SCAN-D4": 7.11, "B2GP-PLYP-D3(BJ)": 7.15, "CCSD(T)": 7.17}, {"member": "Ti(NH2)2", "ωB97M-V": 6.32, "PBE0-D3(BJ)": 6.34, "r²SCAN-D4": 6.36, "B2GP-PLYP-D3(BJ)": 6.34, "CCSD(T)": 6.39}], "agreement": {"margin": 0.05, "all methods": {"on_each_member's_sign": {"agree": 2, "disagree": 0}, "on_each_pair's_order": {"agree": 1, "disagree": 0}}, "PBE0-D3(BJ) against ωB97M-V": {"on_each_member's_sign": {"agree": 2, "disagree": 0}, "on_each_pair's_order": {"agree": 1, "disagree": 0}, "mean_difference": -0.005, "mean_absolute_difference_as_percent_of_the_mean_size": 0.4, "mean_absolute_difference_in_changes_between_members_as_percent_of_their_mean_size": 5.8}, "r²SCAN-D4 against ωB97M-V": {"on_each_member's_sign": {"agree": 2, "disagree": 0}, "on_each_pair's_order": {"agree": 1, "disagree": 0}, "mean_difference": -0.015, "mean_absolute_difference_as_percent_of_the_mean_size": 0.8, "mean_absolute_difference_in_changes_between_members_as_percent_of_their_mean_size": 12.8}, "B2GP-PLYP-D3(BJ) against ωB97M-V": {"on_each_member's_sign": {"agree": 2, "disagree": 0}, "on_each_pair's_order": {"agree": 1, "disagree": 0}, "mean_difference": -0.005, "mean_absolute_difference_as_percent_of_the_mean_size": 0.4, "mean_absolute_difference_in_changes_between_members_as_percent_of_their_mean_size": 5.8}, "CCSD(T) against ωB97M-V": {"on_each_member's_sign": {"agree": 2, "disagree": 0}, "on_each_pair's_order": {"agree": 1, "disagree": 0}, "mean_difference": 0.03, "mean_absolute_difference_as_percent_of_the_mean_size": 0.6, "mean_absolute_difference_in_changes_between_members_as_percent_of_their_mean_size": 9.3}}}, {"quantity": "the adiabatic electron affinity, in eV", "methods_and_checks": ["Single points in PySCF, in a triple-zeta basis with diffuse functions (quadruple zeta for CCSD(T)), on ωB97X-D3(BJ) structures, with a shared spin–orbit shift and, unless the value is vertical, zero-point energy. A member may never have been made. Each ion has the lowest form that any start reached. Other isomers weren't searched for, and may lie lower. The check that follows covers only the members that are marked as within it. On 36 measured adiabatic electron affinities of transition metals' compounds (mostly oxides and carbonyls, with only two halides), ωB97M-V is off by a mean of 0.20 eV (9.8%), which passes the limit of 12% that was set beforehand, as do its trends."], "members": [{"member": "TiCl(NH2)", "note": "In the reference determinant of CCSD(T), TiCl(NH2)⁻ is a mixture of spins (⟨S²⟩ is 1.03, against 0.75 for a pure doublet), which makes CCSD(T) and B2GP-PLYP-D3(BJ) less sure.", "ωB97M-V": 0.88, "PBE0-D3(BJ)": 0.67, "r²SCAN-D4": 0.66, "B2GP-PLYP-D3(BJ)": 0.67, "CCSD(T)": 0.93}, {"member": "Ti(NH2)2", "note": "In the reference determinant of CCSD(T), Ti(NH2)2⁻ is a mixture of spins (⟨S²⟩ is 1.18, against 0.75 for a pure doublet), which makes CCSD(T) and B2GP-PLYP-D3(BJ) less sure.", "ωB97M-V": 0.42, "PBE0-D3(BJ)": 0.32, "r²SCAN-D4": 0.27, "B2GP-PLYP-D3(BJ)": 0.3, "CCSD(T)": 0.53}], "agreement": {"margin": 0.05, "all methods": {"on_each_member's_sign": {"agree": 2, "disagree": 0}, "on_each_pair's_order": {"agree": 1, "disagree": 0}}, "PBE0-D3(BJ) against ωB97M-V": {"on_each_member's_sign": {"agree": 2, "disagree": 0}, "on_each_pair's_order": {"agree": 1, "disagree": 0}, "mean_difference": -0.155, "mean_absolute_difference_as_percent_of_the_mean_size": 23.8, "mean_absolute_difference_in_changes_between_members_as_percent_of_their_mean_size": 23.9}, "r²SCAN-D4 against ωB97M-V": {"on_each_member's_sign": {"agree": 2, "disagree": 0}, "on_each_pair's_order": {"agree": 1, "disagree": 0}, "mean_difference": -0.185, "mean_absolute_difference_as_percent_of_the_mean_size": 28.5, "mean_absolute_difference_in_changes_between_members_as_percent_of_their_mean_size": 15.2}, "B2GP-PLYP-D3(BJ) against ωB97M-V": {"on_each_member's_sign": {"agree": 2, "disagree": 0}, "on_each_pair's_order": {"agree": 1, "disagree": 0}, "mean_difference": -0.165, "mean_absolute_difference_as_percent_of_the_mean_size": 25.4, "mean_absolute_difference_in_changes_between_members_as_percent_of_their_mean_size": 19.6}, "CCSD(T) against ωB97M-V": {"on_each_member's_sign": {"agree": 2, "disagree": 0}, "on_each_pair's_order": {"agree": 1, "disagree": 0}, "mean_difference": 0.08, "mean_absolute_difference_as_percent_of_the_mean_size": 12.3, "mean_absolute_difference_in_changes_between_members_as_percent_of_their_mean_size": 13.0}}}, {"quantity": "the peak of the total cross section for ionisation by electrons, in Å²", "methods_and_checks": ["The binary-encounter-Bethe (BEB) model, on PySCF's Hartree–Fock orbitals with its threshold moved to DFT's ionisation energy, or on G₀W₀'s levels from ωB97X-D3(BJ). Both have core potentials beyond Ne. On 1 measured peak cross section of a transition metal's compound, BEB on Hartree–Fock's levels is off by 0.30 Å² (2.0%), but that is too few to judge."], "members": [{"member": "TiCl(NH2)", "BEB on Hartree–Fock's levels": 9.65, "BEB on G₀W₀'s levels": 10.9}, {"member": "Ti(NH2)2", "BEB on Hartree–Fock's levels": 9.46, "BEB on G₀W₀'s levels": 10.9}], "agreement": {"BEB on G₀W₀'s levels against BEB on Hartree–Fock's levels": {"on_each_member's_sign": {"agree": 2, "disagree": 0}, "on_each_pair's_order": {"agree": 0, "disagree": 0, "too_close_to_tell": 1}, "mean_difference": 1.34, "mean_absolute_difference_as_percent_of_the_mean_size": 14.1, "mean_absolute_difference_in_changes_between_members_as_percent_of_their_mean_size": 100.0}}}, {"quantity": "the mean static electronic polarisability, in Å³", "methods_and_checks": ["ωB97M-V without its VV10 term, in PySCF, with all electrons in x2c-TZVPPall and diffuse functions. The polarisability is the electronic part alone, from the dipole in small static fields. The check that follows covers only the members that are marked as within it. On 16 measured polarisabilities (of hydrides, halides, three metallocenes and OsO4), ωB97M-V is off by a mean of 0.31 Å³ (3.6%), which passes the limit of 6% that was set beforehand, as do its trends."], "members": [{"member": "TiCl(NH2)", "ωB97M-V": 11.0}, {"member": "Ti(NH2)2", "ωB97M-V": 12.3}]}]}